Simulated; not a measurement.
{"series": "On α-AlF₃(01-12) at its sixfold site, a reagent hands one Cl to one Al atom that has 1 already, and leaves with one of the surface's halogen atoms", "what_changes": "the reagent", "about": "These values are gathered from the members' own records, and the series may have further members that aren't given here. A pair of members is compared in the methods that have both. The methods disagree on it if two put it in opposite orders, each by more than any stated margin, and it's otherwise too close to tell if one is within that margin. Signs are counted likewise. A percentage is null where the mean size is within the margin. Agreement between methods doesn't show that they're right.", "quantities": [{"quantity": "the adsorption energy, in eV", "methods_and_checks": ["A model of a step in thermal atomic layer etching. Materials and reagents are varied systematically, so this pair needn't be a known or workable etch. A star marks what is bound to the surface. Each gas is the one written molecule, though some would condense or form dimers, as those of Al and Ga do strongly. Plane-wave PAW DFT on slabs in the DFT code, with no zero-point terms. A learned potential proposed the structures, r²SCAN+rVV10 converged them, and any other method is a single point on those. This sort missed our check against the temperatures at which chlorosilanes begin to exchange Cl for F on fluoride powders, which tests only an order. Over 14 cases, the path's highest point over the free reagent in r²SCAN+rVV10 put 16 of 22 like pairs (73%) in the measured order, where the mark was 75% and chance gives 50%. No other reagent or sort of surface was tested. Si(CH₃)₄, which doesn't react, lay above SiCl₄ on 5 of the 5 fluorides that have both values, where the mark was 5 of 6. No single step's measured barrier was found. RPBE has no dispersion term, so can put a state that dispersion binds, as it does a large adsorbed molecule, far too high. The methods' agreement is therefore also counted without it. A search with twice the effort and another seed led DFT to a highest saddle or a product over 0.1 eV lower in 8 of 28 repeated cases (by up to 1.19 eV), and to another sort of outcome in 3. On bare oxides alone, it found a lower one in 4 of 7. "], "members": [{"member": "AlCl(CH₃)₂", "note": "F* + AlCl(CH₃)₂ → Cl* + AlF(CH₃)₂. The gas is bound as an adduct, by its Al to the surface's F. Once the gas had left, the ligand moved to another atom.", "r²SCAN+rVV10": -2.25, "HSE06-D3(BJ)": -2.16, "rev-vdW-DF2": -1.92, "RPBE": -0.96, "ωB97M-V": -2.19}, {"member": "BCl₃", "note": "F* + BCl₃ → Cl* + BFCl₂. The gas is bound as an adduct, by its B to the surface's F. Once the gas had left, the ligand moved to another atom. Its own record lists a doubt.", "r²SCAN+rVV10": -1.05, "HSE06-D3(BJ)": -0.96, "rev-vdW-DF2": -0.78, "RPBE": 0.23, "ωB97M-V": -1.05}, {"member": "SiCl₄", "note": "F* + SiCl₄ → Cl* + SiFCl₃. Its own record lists a doubt.", "r²SCAN+rVV10": -0.65, "HSE06-D3(BJ)": -0.61, "rev-vdW-DF2": -0.48, "RPBE": 0.33, "ωB97M-V": -0.63}, {"member": "TiCl₄", "note": "F* + TiCl₄ → Cl* + TiFCl₃. The gas is bound as an adduct, by its Ti to the surface's F. Once the gas had left, the ligand moved to another atom. Its own record lists a doubt.", "r²SCAN+rVV10": -1.63, "HSE06-D3(BJ)": -1.51, "rev-vdW-DF2": -1.24, "RPBE": 0.06, "ωB97M-V": -1.57}], "agreement": {"margin": 0.03, "all methods but RPBE": {"on_each_member's_sign": {"agree": 4, "disagree": 0}, "on_each_pair's_order": {"agree": 6, "disagree": 0}}, "all methods": {"on_each_member's_sign": {"agree": 1, "disagree": 3}, "on_each_pair's_order": {"agree": 6, "disagree": 0}}, "HSE06-D3(BJ) against r²SCAN+rVV10": {"on_each_member's_sign": {"agree": 4, "disagree": 0}, "on_each_pair's_order": {"agree": 6, "disagree": 0}, "mean_difference": 0.085, "mean_absolute_difference_as_percent_of_the_mean_size": 6.1, "mean_absolute_difference_in_changes_between_members_as_percent_of_their_mean_size": 4.5}, "rev-vdW-DF2 against r²SCAN+rVV10": {"on_each_member's_sign": {"agree": 4, "disagree": 0}, "on_each_pair's_order": {"agree": 6, "disagree": 0}, "mean_difference": 0.29, "mean_absolute_difference_as_percent_of_the_mean_size": 20.8, "mean_absolute_difference_in_changes_between_members_as_percent_of_their_mean_size": 13.4}, "ωB97M-V against r²SCAN+rVV10": {"on_each_member's_sign": {"agree": 4, "disagree": 0}, "on_each_pair's_order": {"agree": 6, "disagree": 0}, "mean_difference": 0.035, "mean_absolute_difference_as_percent_of_the_mean_size": 2.5, "mean_absolute_difference_in_changes_between_members_as_percent_of_their_mean_size": 4.1}, "RPBE against r²SCAN+rVV10": {"on_each_member's_sign": {"agree": 1, "disagree": 3}, "on_each_pair's_order": {"agree": 6, "disagree": 0}, "mean_difference": 1.31, "mean_absolute_difference_as_percent_of_the_mean_size": 93.9, "mean_absolute_difference_in_changes_between_members_as_percent_of_their_mean_size": 39.8}}}, {"quantity": "the reaction energy, in eV", "methods_and_checks": ["A model of a step in thermal atomic layer etching. Materials and reagents are varied systematically, so this pair needn't be a known or workable etch. A star marks what is bound to the surface. Each gas is the one written molecule, though some would condense or form dimers, as those of Al and Ga do strongly. Plane-wave PAW DFT on slabs in the DFT code, with no zero-point terms. A learned potential proposed the structures, r²SCAN+rVV10 converged them, and any other method is a single point on those. This sort missed our check against the temperatures at which chlorosilanes begin to exchange Cl for F on fluoride powders, which tests only an order. Over 14 cases, the path's highest point over the free reagent in r²SCAN+rVV10 put 16 of 22 like pairs (73%) in the measured order, where the mark was 75% and chance gives 50%. No other reagent or sort of surface was tested. Si(CH₃)₄, which doesn't react, lay above SiCl₄ on 5 of the 5 fluorides that have both values, where the mark was 5 of 6. No single step's measured barrier was found. RPBE has no dispersion term, so can put a state that dispersion binds, as it does a large adsorbed molecule, far too high. The methods' agreement is therefore also counted without it. A search with twice the effort and another seed led DFT to a highest saddle or a product over 0.1 eV lower in 8 of 28 repeated cases (by up to 1.19 eV), and to another sort of outcome in 3. On bare oxides alone, it found a lower one in 4 of 7. "], "members": [{"member": "AlCl(CH₃)₂", "note": "F* + AlCl(CH₃)₂ → Cl* + AlF(CH₃)₂. Once the gas had left, the ligand moved to another atom. A first search with the ligand held on the reacting atom put it 0.5 eV higher in r²SCAN+rVV10.", "r²SCAN+rVV10": 0.13, "HSE06-D3(BJ)": 0.1, "rev-vdW-DF2": 0.1, "RPBE": 0.2, "ωB97M-V": 0.09}, {"member": "BCl₃", "note": "F* + BCl₃ → Cl* + BFCl₂. Once the gas had left, the ligand moved to another atom. A first search with the ligand held on the reacting atom put it 0.5 eV higher in r²SCAN+rVV10. Its own record lists a doubt.", "r²SCAN+rVV10": -0.26, "HSE06-D3(BJ)": -0.29, "rev-vdW-DF2": -0.21, "RPBE": -0.12, "ωB97M-V": -0.31}, {"member": "SiCl₄", "note": "F* + SiCl₄ → Cl* + SiFCl₃. The forms with several ligands are from one search alone. The surface after is in the lowest form that was found with the ligand on that atom, and not the path's own. Its own record lists a doubt. ", "r²SCAN+rVV10": 0.34, "rev-vdW-DF2": 0.39, "RPBE": 0.7, "HSE06-D3(BJ)": 0.37, "ωB97M-V": 0.33}, {"member": "TiCl₄", "note": "F* + TiCl₄ → Cl* + TiFCl₃. Once the gas had left, the ligand moved to another atom. A first search with the ligand held on the reacting atom put it 0.5 eV higher in r²SCAN+rVV10. Its own record lists a doubt.", "r²SCAN+rVV10": 0.14, "HSE06-D3(BJ)": 0.1, "rev-vdW-DF2": 0.13, "RPBE": 0.16, "ωB97M-V": 0.07}], "agreement": {"margin": 0.03, "all methods but RPBE": {"on_each_member's_sign": {"agree": 4, "disagree": 0}, "on_each_pair's_order": {"agree": 5, "disagree": 0, "too_close_to_tell": 1}}, "all methods": {"on_each_member's_sign": {"agree": 4, "disagree": 0}, "on_each_pair's_order": {"agree": 5, "disagree": 0, "too_close_to_tell": 1}}, "HSE06-D3(BJ) against r²SCAN+rVV10": {"on_each_member's_sign": {"agree": 4, "disagree": 0}, "on_each_pair's_order": {"agree": 5, "disagree": 0, "too_close_to_tell": 1}, "mean_difference": -0.0175, "mean_absolute_difference_as_percent_of_the_mean_size": 14.9, "mean_absolute_difference_in_changes_between_members_as_percent_of_their_mean_size": 11.6}, "rev-vdW-DF2 against r²SCAN+rVV10": {"on_each_member's_sign": {"agree": 4, "disagree": 0}, "on_each_pair's_order": {"agree": 5, "disagree": 0, "too_close_to_tell": 1}, "mean_difference": 0.015, "mean_absolute_difference_as_percent_of_the_mean_size": 16.1, "mean_absolute_difference_in_changes_between_members_as_percent_of_their_mean_size": 16.6}, "ωB97M-V against r²SCAN+rVV10": {"on_each_member's_sign": {"agree": 4, "disagree": 0}, "on_each_pair's_order": {"agree": 5, "disagree": 0, "too_close_to_tell": 1}, "mean_difference": -0.0425, "mean_absolute_difference_as_percent_of_the_mean_size": 19.5, "mean_absolute_difference_in_changes_between_members_as_percent_of_their_mean_size": 10.5}, "RPBE against r²SCAN+rVV10": {"on_each_member's_sign": {"agree": 4, "disagree": 0}, "on_each_pair's_order": {"agree": 5, "disagree": 0, "too_close_to_tell": 1}, "mean_difference": 0.147, "mean_absolute_difference_as_percent_of_the_mean_size": 67.8, "mean_absolute_difference_in_changes_between_members_as_percent_of_their_mean_size": 60.2}}}]}